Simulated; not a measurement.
{"formula": "CrON", "space_group": "C2/m", "property": "effective masses", "method": {"name": "r²SCAN without spin–orbit coupling or phonons, as the bare bands' conductivity masses, averaged over each edge's carriers at 300 K", "program": "The DFT code and BoltzTraP2 26.3.1", "known_error": "We have no test on magnets, whose masses depend strongly on the functional."}, "notes": ["A carrier's mass is the harmonic mean over directions.", "The distance to the next band is the least at one k-point, among the states within 0.1 eV of the edge.", "The masses are averaged over magnetic domains.", "The moments are held in their order, which a real crystal may have lost at 300 K. Another order, even of nearly the same energy, can halve or double a heavy mass.", "The remaining notes are on the crystal's structure and ground state.", "r²SCAN can choose the wrong magnetic order, or give one to a crystal that really has none."], "caution": "Some of these results are doubtful; see the notes after them.", "values": {"electron_mass_mₑ": 3.0, "electron_masses_by_direction_mₑ": {"at 18° from a": 2.3, "along b": 2.4, "at 18° from the normal to the ab plane": 6.6}, "electron_density_of_states_mass_mₑ": 4.0, "effective_density_of_conduction_states_at_300_K_per_cm3": 2e+20, "distance_to_the_next_conduction_band_of_its_spin_eV": 0.23, "hole_mass_mₑ": 0.66, "hole_masses_by_direction_mₑ": {"at 6° from the normal to the bc plane": 0.27, "along b": 2.0, "at 6° from c": 2.3}, "hole_density_of_states_mass_mₑ": 1.7, "effective_density_of_valence_states_at_300_K_per_cm3": 5.7e+19, "distance_to_the_next_valence_band_of_its_spin_eV": 0.76}, "structure": {"cell": {"a": 6.512, "b": 2.972, "c": 5.245, "beta": 83.37}, "sites": [["Cr", "4i", 0.1798, 0, 0.2602], ["O", "4i", 0.1339, 0, 0.6339], ["N", "4i", 0.0936, 0.5, 0.0391]], "relaxed_in": "r²SCAN", "starting_structure": "a calculated one from the Alexandria database"}, "ground_state": {"method": "r²SCAN", "program": "dft", "energy_above_hull_meV_per_atom": 408, "magnetic_order": "antiferromagnetic"}, "notes_on_the_results": {"notes": ["The gap of these bands, 0.39 eV, is well under HSE06's, 1.23, but HSE06 can overstate the gaps of such compounds, so either may be the nearer.", "The real crystal may be a metal, without these band edges.", "The magnetic cell is twice as large as the crystal's primitive cell. That folds the bands, so the next band can be the same one, brought from another wavevector.", "The remaining notes are on the crystal's structure and ground state.", "Another structure of this formula, one from Alexandria in space group I4/mmm, lies 106 meV per atom below the crystal.", "Without a U, the gap in r²SCAN of a compound with moments on an open d shell can be several times too narrow.", "Another antiferromagnetic order, with about half the gap in r²SCAN, wasn't relaxed, and may lie as low once it is."]}, "run_times": {"this_property": ["r²SCAN single point with band energies, 6 runs (12 atoms, 432 k-points, spin-polarised): from 40 s (bands at 1 k-point) to 3.0 min (bands at 263 k-points) on 4 vCPUs (Intel Xeon), summing to 9.1 min.", "BoltzTraP2, band interpolation and Boltzmann transport (12 atoms, 6 bands, 788 irreducible k-points): 30 s on 4 vCPUs (AMD EPYC).", "Together these used 39 vCPU-minutes."]}}